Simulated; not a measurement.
{"formula": "Sr3P6O6N8", "space_group": "P-3", "property": "phonon spectrum", "method": {"name": "harmonic phonons by finite displacements in r²SCAN", "program": "The DFT code for the forces and phonopy 4.13 for the interpolation, with our own scripts for the force constants and sums", "known_error": "In our tests of r²SCAN on insulators without moments, the highest optical frequency at Γ, without any longitudinal shift, was typically 1.3% from the measured one (91 crystals) and the entropy at 298 K 1.2% (62), with nine in ten within about 6 and 4%, but one soft polar mode was 30% too low."}, "notes": ["The force constants are from frozen waves at 4 distinct wavevectors, on a superlattice that is at least 12 Å across.", "The LO–TO splitting is from Born charges and ε∞ found by perturbation theory with r²SCAN.", "The optical frequencies at Γ are without the shift of the longitudinal modes.", "The sums over the modes are given whether or not the crystal survives to each temperature, and leave out anharmonicity and thermal expansion.", "An instability between the calculated wavevectors could be missed, as could a weak one to a uniform strain.", "The Debye temperature is that of a Debye spectrum with the same mean frequency, and can lie far from the usual one, which rests on the sound waves.", "The dispersion's lines are in the reciprocal axes of the conventional cell, and run from Γ up to the wave that doubles the primitive cell. A point with * is interpolated, which is least sure for the lowest branches, and can make a real mode imaginary. At ζ = 0 the longitudinal modes have their shift for that direction.", "The remaining notes are on the crystal's structure and ground state.", "The gap in r²SCAN is typically 20 to 30% too narrow, by our tests."], "structure": {"cell": {"a": 7.312, "c": 6.031}, "sites": [["Sr", "1a", 0, 0, 0], ["Sr", "2d", "1/3", "2/3", 0.1158], ["P", "6g", 0.176, 0.3982, 0.6104], ["O", "6g", 0.0739, 0.3641, 0.8387], ["N", "2d", "1/3", "2/3", 0.58], ["N", "6g", 0.0275, 0.3302, 0.3942]], "relaxed_in": "r²SCAN", "starting_structure": "a measured one from the Crystallography Open Database"}, "values": {"has_imaginary_modes": false, "highest_frequency_cm-1": 1273, "optical_frequencies_at_gamma_cm-1": [75, 95, 95, 101, 101, 125, 125, 130, 169, 187, 191, 191, 199, 227, 227, 235, 245, 245, 246, 299, 326, 326, 328, 328, 345, 372, 372, 391, 403, 403, 444, 444, 459, 467, 467, 502, 542, 542, 557, 557, 579, 586, 642, 644, 744, 744, 765, 800, 800, 875, 875, 876, 931, 931, 1036, 1052, 1052, 1065, 1065, 1098, 1134, 1179, 1179, 1195, 1195, 1234], "highest_longitudinal_frequency_at_gamma_cm-1": 1273, "frequencies_at_zone_boundary_cm-1": {"L": [59, 74, 79, 87, 88, 95, 112, 120, 141, 144, 146, 149, 177, 196, 205, 226, 240, 244, 253, 255, 263, 284, 302, 305, 314, 327, 330, 335, 355, 356, 376, 378, 395, 433, 451, 471, 476, 479, 512, 525, 532, 566, 574, 586, 609, 647, 656, 696, 723, 764, 822, 830, 859, 873, 899, 940, 957, 1046, 1054, 1064, 1071, 1092, 1106, 1140, 1175, 1193, 1202, 1230, 1241], "A": [68, 68, 72, 80, 80, 100, 100, 115, 115, 125, 156, 170, 186, 187, 187, 193, 231, 231, 231, 235, 247, 247, 315, 315, 322, 333, 333, 358, 378, 378, 388, 405, 405, 449, 449, 453, 467, 467, 502, 541, 541, 556, 556, 586, 592, 642, 644, 738, 738, 765, 800, 800, 875, 875, 884, 928, 928, 1057, 1057, 1072, 1072, 1105, 1108, 1134, 1178, 1178, 1195, 1195, 1269], "M": [70, 71, 80, 80, 83, 105, 107, 114, 119, 132, 154, 165, 173, 196, 196, 218, 241, 247, 251, 255, 260, 287, 295, 302, 322, 330, 335, 343, 353, 355, 369, 374, 392, 433, 442, 471, 479, 482, 512, 527, 532, 564, 569, 585, 623, 651, 668, 702, 727, 763, 822, 832, 857, 872, 908, 962, 968, 1021, 1050, 1062, 1072, 1081, 1082, 1139, 1177, 1188, 1189, 1246, 1255]}, "dispersion_cm-1": {"(ζ, 0, 0)": {"ζ = 0": [0, 0, 0, 75, 95, 101, 101, 118, 125, 130, 139, 169, 187, 191, 191, 199, 227, 227, 235, 245, 245, 246, 299, 326, 326, 328, 329, 345, 372, 372, 391, 403, 410, 444, 459, 467, 467, 471, 502, 542, 542, 557, 579, 586, 602, 642, 644, 744, 744, 765, 800, 800, 875, 876, 931, 931, 955, 1036, 1052, 1052, 1065, 1075, 1098, 1134, 1179, 1195, 1195, 1234, 1256], "ζ = 1/4*": [41, 50, 76, 82, 94, 94, 103, 120, 124, 130, 146, 165, 174, 189, 194, 213, 220, 235, 238, 250, 263, 264, 301, 315, 323, 328, 333, 344, 361, 372, 380, 388, 400, 443, 450, 466, 470, 478, 509, 529, 538, 564, 579, 582, 614, 647, 653, 723, 735, 765, 812, 816, 865, 874, 919, 948, 963, 1027, 1051, 1058, 1070, 1074, 1093, 1136, 1179, 1191, 1193, 1240, 1256], "ζ = 1/2": [70, 71, 80, 80, 83, 105, 107, 114, 119, 132, 154, 165, 173, 196, 196, 218, 241, 247, 251, 255, 260, 287, 295, 302, 322, 330, 335, 343, 353, 355, 369, 374, 392, 433, 442, 471, 479, 482, 512, 527, 532, 564, 569, 585, 623, 651, 668, 702, 727, 763, 822, 832, 857, 872, 908, 962, 968, 1021, 1050, 1062, 1072, 1081, 1082, 1139, 1177, 1188, 1189, 1246, 1255]}, "(ζ, ζ, 0)": {"ζ = 0": [0, 0, 0, 75, 95, 101, 101, 118, 125, 130, 139, 169, 187, 191, 191, 199, 227, 227, 235, 245, 245, 246, 299, 326, 326, 328, 329, 345, 372, 372, 391, 403, 410, 444, 459, 467, 467, 471, 502, 542, 542, 557, 579, 586, 602, 642, 644, 744, 744, 765, 800, 800, 875, 876, 931, 931, 955, 1036, 1052, 1052, 1065, 1075, 1098, 1134, 1179, 1195, 1195, 1234, 1256], "ζ = 1/3*": [68, 68, 72, 79, 104, 104, 113, 126, 126, 138, 151, 151, 186, 186, 191, 231, 231, 242, 258, 258, 270, 292, 292, 297, 322, 322, 335, 348, 353, 359, 359, 384, 384, 441, 449, 449, 479, 479, 491, 546, 546, 570, 570, 570, 629, 663, 663, 683, 747, 747, 829, 829, 861, 878, 920, 920, 994, 1020, 1055, 1055, 1077, 1079, 1079, 1139, 1183, 1183, 1187, 1250, 1250], "ζ = 1/2": [70, 71, 80, 80, 83, 105, 107, 114, 119, 132, 154, 165, 173, 196, 196, 218, 241, 247, 251, 255, 260, 287, 295, 302, 322, 330, 335, 343, 353, 355, 369, 374, 392, 433, 442, 471, 479, 482, 512, 527, 532, 564, 569, 585, 623, 651, 668, 702, 727, 763, 822, 832, 857, 872, 908, 962, 968, 1021, 1050, 1062, 1072, 1081, 1082, 1139, 1177, 1188, 1189, 1246, 1255]}, "(0, 0, ζ)": {"ζ = 0": [0, 0, 0, 84, 95, 95, 101, 101, 125, 125, 130, 187, 191, 191, 194, 227, 227, 233, 235, 245, 245, 247, 299, 326, 326, 328, 328, 352, 372, 372, 391, 403, 403, 444, 444, 459, 467, 467, 503, 542, 542, 557, 557, 582, 586, 644, 644, 744, 744, 765, 800, 800, 875, 875, 887, 931, 931, 1052, 1052, 1065, 1065, 1098, 1109, 1134, 1179, 1179, 1195, 1195, 1273], "ζ = 1/4*": [44, 44, 73, 88, 89, 89, 100, 100, 121, 121, 134, 185, 189, 189, 190, 217, 229, 229, 230, 244, 246, 246, 309, 320, 320, 331, 331, 355, 375, 375, 390, 404, 404, 447, 447, 456, 467, 467, 502, 541, 541, 557, 557, 584, 589, 642, 645, 741, 741, 765, 800, 800, 875, 875, 885, 930, 930, 1054, 1054, 1069, 1069, 1101, 1109, 1134, 1179, 1179, 1195, 1195, 1271], "ζ = 1/2": [68, 68, 72, 80, 80, 100, 100, 115, 115, 125, 156, 170, 186, 187, 187, 193, 231, 231, 231, 235, 247, 247, 315, 315, 322, 333, 333, 358, 378, 378, 388, 405, 405, 449, 449, 453, 467, 467, 502, 541, 541, 556, 556, 586, 592, 642, 644, 738, 738, 765, 800, 800, 875, 875, 884, 928, 928, 1057, 1057, 1072, 1072, 1105, 1108, 1134, 1178, 1178, 1195, 1195, 1269]}}, "density_of_states": {"bin_width_cm-1": 100, "percent_of_modes": [8, 13, 11, 15, 8, 9, 5, 4, 6, 4, 8, 6, 3]}, "mean_frequency_cm-1": 534, "mean_frequency_by_element_cm-1": {"Sr": 111, "P": 602, "O": 493, "N": 673}, "debye_temperature_of_the_mean_frequency_K": 1025, "widest_gap_cm-1": 35, "branch_groups": [{"branches": 33, "range_cm-1": [0, 410], "kinetic_energy_percent": {"O": 32, "Sr": 27, "N": 22, "P": 19}}, {"branches": 12, "range_cm-1": [433, 629], "kinetic_energy_percent": {"N": 41, "P": 34, "O": 24}}, {"branches": 5, "range_cm-1": [642, 766], "kinetic_energy_percent": {"N": 44, "P": 43, "O": 13}}, {"branches": 2, "range_cm-1": [800, 832], "kinetic_energy_percent": {"N": 47, "P": 44}}, {"branches": 5, "range_cm-1": [856, 997], "kinetic_energy_percent": {"N": 70, "P": 24}}, {"branches": 6, "range_cm-1": [1018, 1109], "kinetic_energy_percent": {"O": 54, "P": 38}}, {"branches": 1, "range_cm-1": [1134, 1140], "kinetic_energy_percent": {"N": 81, "P": 18}}, {"branches": 5, "range_cm-1": [1175, 1273], "kinetic_energy_percent": {"N": 79, "P": 19}}], "zero_point_energy_meV_per_atom": 99.3, "vibrational_free_energy_meV_per_atom": {"50 K": 99, "100 K": 98, "200 K": 91, "298 K": 78, "600 K": 8, "1000 K": -134}, "vibrational_entropy_J_per_K_mol_atoms": {"50 K": 1.2, "100 K": 4.0, "200 K": 10.0, "298 K": 15.3, "600 K": 28.2, "1000 K": 39.6}, "isochoric_heat_capacity_J_per_K_mol_atoms": {"50 K": 2.4, "100 K": 6.0, "200 K": 11.6, "298 K": 15.3, "600 K": 21.0, "1000 K": 23.3}, "isochoric_specific_heat_at_298_K_J_per_g_K": 0.536, "mean_on_site_force_constant_N_per_m": {"Sr": 78, "P": 862, "O": 322, "N": 477}, "rms_displacement_along_one_axis_at_298_K_Å": {"Sr": 0.099, "P": 0.062, "O": 0.086, "N": 0.078}, "rms_displacement_along_one_axis_at_0_K_Å": {"Sr": 0.044, "P": 0.038, "O": 0.057, "N": 0.053}, "rms_displacement_by_axis_at_298_K_Å": {"Sr": {"c": 0.094, "perpendicular to c": 0.101}, "P": {"c": 0.066, "perpendicular to c": 0.061}, "O": {"c": 0.075, "perpendicular to c": 0.091}, "N": {"c": 0.083, "perpendicular to c": 0.076}}}, "ground_state": {"method": "r²SCAN", "program": "dft", "energy_above_hull_meV_per_atom": 0, "magnetic_order": "none"}, "notes_on_the_results": {"notes": ["The zone's boundary is listed only where a wave doubles the cell. The softest mode there has 55% of its kinetic energy on Sr, 16% on P, 15% on N and 14% on O, and moves the atoms mostly perpendicular to c."]}, "run_times": {"this_property": ["r²SCAN single point (23 atoms, 48 k-points): 22 s on 4 vCPUs (AMD EPYC).", "r²SCAN single point, 108 runs: from 7 s (23 atoms, 48 k-points) to 35 s (46 atoms, 24 k-points) on 16 vCPUs (AMD EPYC), summing to 31 min.", "r²SCAN DFPT permittivity and Born charges with their ground state (23 atoms, 4×4×4 k-mesh, further k-points of its own for the field's response): 27 s on 16 vCPUs (AMD EPYC).", "phonopy, phonon spectrum and thermal properties from given force constants (23 atoms): 11 s on 4 vCPUs (AMD EPYC).", "phonopy, phonon density of states from given force constants (23 atoms): 5 s on 4 vCPUs (AMD EPYC).", "phonopy, phonon dispersion from given force constants (23 atoms): 2 s on 4 vCPUs (AMD EPYC).", "Together these used 8.5 vCPU-hours."]}}